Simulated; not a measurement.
{"material": "PtGa₂ on H-terminated diamond(111)", "family": "contacts to diamond", "design": {"semiconductor": "diamond", "face": "(111)", "contact": "PtGa2", "termination": "H"}, "name": "PtGa₂ on H-terminated diamond(111)", "semiconductor": "diamond", "semiconductor_face": "(111)", "contact": "PtGa2", "contact_structure": "fluorite type", "contact_space_group": "Fm-3m", "spin": "none, so any magnetic order is left out", "terminating_element": "H", "segregated_element": null, "method": "Periodic cells of alternating semiconductor and contact, each with two interfaces and its own orientation of the contact, which takes the strain. The learned potential PET-MAD chose each cell's endings and arrangement. Our DFT code then relaxed all but the semiconductor's middle in r²SCAN (PAW, 480 eV). A barrier joins r²SCAN's Fermi level to the bulk's HSE06 band edges through the electrostatic potential in that middle, with spin–orbit coupling in the valence edge. It and the interface energy are means of the cell's two interfaces. The interface energy is against the bulk semiconductor and the strained contact, whose strain energy is the learned potential's, at the chemical potentials given, which are in the middle of any range that is left free, and against the pure element for any added atoms. That with no reservoir has each cell at the potentials that favour it least, of those that the two crystals allow. A relaxation has settled once its forces are under 0.12 eV/Å and the next step promises under 0.03 eV, or once they are under 0.35 eV/Å and two steps have gained under 0.03 eV.", "check_against_measurements": {"summary": "This method failed its comparison with measurements on such contacts. Against published hole barriers of 38 contacts on bare or terminated diamond, it was 0.62 eV off (root mean square), and 0.31 eV too high on average. The difference between two contacts or terminations was 0.66 eV off, which ties with the 0.67 eV of predicting none. Compounds and interface energies are unchecked. That comparison came before terminated faces were made to keep their order, and a rerun of most of those cases was no better. The calculated gap is 5.30 eV, against a measured 5.47 (as quoted by Baumann and Nemanich, Journal of Applied Physics 83, 2072, 1998). So these values are this method's, and aren't known to be a real contact's.", "properties": {}}, "notes": ["with one cell, the barrier is that of the arrangement found, and another search could give a different one", "the interface energy includes the added atoms' binding, against their own gas or crystal, so it can be negative", "every interface is clean and at 0 K; the search lets the outer 3 to 4 Å of each crystal mix, which for a reactive metal can take up most or all of the contact, as that may be only 11 Å thick", "the search is short and can miss the lowest arrangement, and the barriers have no image lowering or band bending", "the k-mesh is shifted to leave out the zone's centre, so states at a band's very edge aren't sampled; a negative barrier means that the Fermi level lies in the band, and its size is rough", "VASP supplied the band edges' small steps from the k-mesh to the true extrema, and the spin–orbit shift", "each face has one terminating atom for each of its outer atoms, and the search favoured arrangements that keep that layer on it under the contact"], "caution": "Some of these results are doubtful; see the notes after them.", "electron_barrier_eV": 4.77, "hole_barrier_eV": 0.53, "hse06_band_gap_eV": 5.3, "interface_energy_J_per_m2": -0.16, "interface_energy_with_no_reservoir_J_per_m2": -0.16, "values_are": "means over the cells", "cells_without_a_result": 0, "barrier_standard_error_eV": 0.14, "barrier_standard_error_is": "from the 0.14 eV by which such a contact's cells usually scatter", "chemical_potentials_against_the_elements_eV": {"C": 0.0, "Pt": -0.95, "Ga": -0.47}, "cells": [{"contact_face": "(111)", "contact_strains_percent": [3.9, 3.9], "area_angstrom2": 32.9, "formula": "C132H12Ga16Pt8", "electron_barrier_eV": 4.77, "hole_barrier_eV": 0.53, "interface_energy_J_per_m2": -0.16, "k_mesh": [6, 4, 1], "largest_force_eV_per_angstrom": 0.14, "relaxation_settled": true, "thickest_mixed_layer_angstrom": 0.0, "contact_atoms": 24, "contact_atoms_over_3.6_angstrom_from_the_semiconductors": 24, "structure_from_the_learned_potential": {"lattice_angstrom": [[0.0, 4.361, 0.0], [-7.553, 0.0, 0.0], [1.063, -1.078, 38.957]], "species": ["Ga", "Ga", "Ga", "Ga", "Pt", "Pt", "Ga", "Ga", "H", "H", "H", "H", "H", "H", "C", "C", "C", "C", "C", "C", "C", "C", "C", "C", "C", "C", "C", "C", "C", "C", "C", "C", "C", "C", "C", "C", "C", "C", "C", "C", "C", "C", "C", "C", "C", "C", "C", "C", "C", "C", "C", "C", "C", "C", "C", "C", "C", "C", "C", "C", "C", "C", "C", "C", "C", "C", "C", "C", "C", "C", "C", "C", "C", "C", "C", "C", "C", "C", "C", "C", "C", "C", "C", "C", "C", "C", "C", "C", "C", "C", "C", "C", "C", "C", "C", "C", "C", "C", "C", "C", "C", "C", "C", "C", "C", "C", "C", "C", "C", "C", "C", "C", "C", "C", "C", "C", "C", "C", "C", "C", "C", "C", "C", "C", "C", "C", "C", "C", "C", "C", "C", "C", "C", "C", "C", "C", "C", "C", "C", "C", "C", "C", "C", "C", "C", "C", "H", "H", "H", "H", "H", "H", "Ga", "Ga", "Pt", "Pt", "Ga", "Ga", "Ga", "Ga", "Pt", "Pt", "Ga", "Ga", "Ga", "Ga", "Pt", "Pt"], "cartesian_positions_angstrom": [[-5.008, 0.104, -17.16], [-1.231, 2.284, -17.16], [-6.292, 2.235, -15.3], [-2.516, 0.055, -15.3], [-5.035, 0.049, -14.606], [-1.258, 2.23, -14.606], [-3.777, 2.233, -14.154], [-0.0, 0.052, -14.154], [-2.51, 4.359, -11.611], [-5.034, -0.008, -11.61], [-6.292, 2.174, -11.611], [-1.253, 2.179, -11.609], [-3.776, 2.178, -11.598], [-7.549, 4.351, -11.603], [-2.515, 4.355, -10.508], [-6.292, 2.176, -10.508], [-5.033, -0.004, -10.508], [-1.252, 2.178, -10.507], [-3.775, 2.179, -10.494], [-7.55, 4.357, -10.5], [-3.774, 0.721, -10.018], [-5.036, 2.906, -10.018], [-7.548, 2.904, -10.017], [-2.512, 2.901, -10.018], [-6.29, 0.724, -10.018], [-1.257, 0.724, -10.019], [-3.772, 0.723, -8.472], [-5.032, 2.905, -8.473], [-1.256, 0.725, -8.472], [-6.29, 0.725, -8.473], [-7.551, 2.907, -8.471], [-2.514, 2.907, -8.473], [-7.549, 1.451, -7.962], [-2.515, 1.453, -7.961], [-1.257, 3.633, -7.959], [-5.031, 1.452, -7.961], [-6.29, 3.632, -7.961], [-3.773, 3.631, -7.956], [-7.552, 1.456, -6.42], [-1.262, 3.638, -6.418], [-6.292, 3.638, -6.418], [-3.779, 3.634, -6.413], [-5.035, 1.453, -6.418], [-2.519, 1.458, -6.418], [-1.257, 2.184, -5.906], [-2.519, 4.364, -5.907], [-6.294, 2.184, -5.907], [-3.778, 2.181, -5.902], [-5.036, 4.361, -5.901], [-7.555, 0.001, -5.909], [-1.258, 2.182, -4.365], [-7.549, 0.001, -4.366], [-6.288, 2.181, -4.367], [-2.516, 0.0, -4.367], [-3.774, 2.18, -4.364], [-5.029, 0.002, -4.362], [-3.77, 0.729, -3.85], [-5.031, 2.907, -3.853], [-1.256, 0.728, -3.855], [-2.517, 2.908, -3.853], [-6.289, 0.729, -3.852], [-7.549, 2.906, -3.857], [-3.777, 0.727, -2.313], [-5.036, 2.907, -2.313], [-1.259, 0.727, -2.313], [-2.518, 2.907, -2.313], [-6.294, 0.727, -2.313], [-7.553, 2.907, -2.313], [-2.518, 1.454, -1.799], [-3.777, 3.634, -1.799], [0.0, 1.454, -1.799], [-1.259, 3.634, -1.799], [-5.036, 1.454, -1.799], [-6.294, 3.634, -1.799], [-2.518, 1.454, -0.257], [-3.777, 3.634, -0.257], [0.0, 1.454, -0.257], [-1.259, 3.634, -0.257], [-5.036, 1.454, -0.257], [-6.294, 3.634, -0.257], [-1.259, 2.18, 0.257], [-2.518, 4.361, 0.257], [-6.294, 2.18, 0.257], [0.0, 4.361, 0.257], [-3.777, 2.18, 0.257], [-5.036, 4.361, 0.257], [-1.259, 2.18, 1.799], [-2.518, 4.361, 1.799], [-6.294, 2.18, 1.799], [0.0, 4.361, 1.799], [-3.777, 2.18, 1.799], [-5.036, 4.361, 1.799], [0.0, 2.907, 2.313], [-1.259, 0.727, 2.313], [-5.036, 2.907, 2.313], [-6.294, 0.727, 2.313], [-2.518, 2.907, 2.313], [-3.777, 0.727, 2.313], [0.001, 2.908, 3.856], [-1.26, 0.728, 3.854], [-5.034, 2.906, 3.852], [-6.294, 0.727, 3.852], [-2.517, 2.906, 3.853], [-3.779, 0.725, 3.851], [-3.776, 3.634, 4.368], [-5.036, 1.452, 4.364], [-1.26, 3.635, 4.369], [-6.291, 3.636, 4.367], [-2.522, 1.451, 4.365], [0.001, 1.452, 4.366], [-3.774, 3.632, 5.909], [-6.291, 3.634, 5.907], [-5.035, 1.452, 5.903], [-7.553, 1.455, 5.906], [-2.516, 1.452, 5.905], [-1.257, 3.632, 5.909], [-5.032, 0.0, 6.42], [-1.259, 2.179, 6.421], [-6.293, 2.179, 6.419], [-2.515, -0.001, 6.421], [0.002, 0.0, 6.42], [-3.776, 2.177, 6.419], [-6.291, 2.18, 7.961], [-0.003, -0.002, 7.964], [-1.26, 2.178, 7.962], [-2.517, 4.359, 7.962], [-5.036, 4.362, 7.961], [-3.774, 2.178, 7.961], [-2.517, 2.905, 8.475], [0.001, 2.902, 8.473], [-1.26, 0.726, 8.476], [-5.032, 2.908, 8.473], [-3.776, 0.724, 8.476], [-6.296, 0.726, 8.474], [-2.519, 2.907, 10.018], [-7.552, 2.906, 10.02], [-1.262, 0.727, 10.021], [-5.039, 2.91, 10.019], [-3.776, 0.728, 10.021], [-6.297, 0.725, 10.021], [-5.037, 1.455, 10.501], [-1.259, 3.633, 10.504], [-3.778, 3.634, 10.506], [-0.002, 1.452, 10.508], [-2.519, 1.454, 10.514], [-6.297, 3.634, 10.516], [-5.041, 1.452, 11.606], [-1.254, 3.631, 11.608], [0.005, 1.453, 11.61], [-3.778, 3.637, 11.608], [-2.516, 1.45, 11.617], [-6.295, 3.635, 11.619], [-5.022, 1.54, 14.184], [-1.245, 3.72, 14.184], [-7.538, 1.538, 14.633], [-3.762, 3.718, 14.633], [-2.504, 1.538, 15.334], [-6.281, 3.718, 15.334], [-7.54, 1.526, 17.183], [-3.764, 3.706, 17.183], [-6.278, 3.712, 17.887], [-2.502, 1.532, 17.887], [-1.25, 3.701, 18.56], [-5.026, 1.52, 18.56], [-6.458, 3.392, 20.426], [-2.682, 1.212, 20.426], [-5.207, 1.2, 21.103], [-1.43, 3.38, 21.103]]}, "structure_relaxed_in_r2scan": {"lattice_angstrom": [[0.0, 4.361, 0.0], [-7.553, 0.0, 0.0], [1.154, -1.044, 39.216]], "species": ["Ga", "Ga", "Ga", "Ga", "Pt", "Pt", "Ga", "Ga", "H", "H", "H", "H", "H", "H", "C", "C", "C", "C", "C", "C", "C", "C", "C", "C", "C", "C", "C", "C", "C", "C", "C", "C", "C", "C", "C", "C", "C", "C", "C", "C", "C", "C", "C", "C", "C", "C", "C", "C", "C", "C", "C", "C", "C", "C", "C", "C", "C", "C", "C", "C", "C", "C", "C", "C", "C", "C", "C", "C", "C", "C", "C", "C", "C", "C", "C", "C", "C", "C", "C", "C", "C", "C", "C", "C", "C", "C", "C", "C", "C", "C", "C", "C", "C", "C", "C", "C", "C", "C", "C", "C", "C", "C", "C", "C", "C", "C", "C", "C", "C", "C", "C", "C", "C", "C", "C", "C", "C", "C", "C", "C", "C", "C", "C", "C", "C", "C", "C", "C", "C", "C", "C", "C", "C", "C", "C", "C", "C", "C", "C", "C", "C", "C", "C", "C", "C", "C", "H", "H", "H", "H", "H", "H", "Ga", "Ga", "Pt", "Pt", "Ga", "Ga", "Ga", "Ga", "Pt", "Pt", "Ga", "Ga", "Ga", "Ga", "Pt", "Pt"], "cartesian_positions_angstrom": [[-5.049, 0.128, -17.337], [-1.273, 2.308, -17.337], [-6.276, 2.231, -15.414], [-2.499, 0.05, -15.414], [-5.004, 0.049, -14.796], [-1.227, 2.229, -14.796], [-3.741, 2.236, -14.338], [0.036, 0.055, -14.338], [-2.518, 4.361, -11.617], [-5.035, -0.001, -11.618], [-6.294, 2.183, -11.618], [-1.257, 2.184, -11.615], [-3.778, 2.181, -11.616], [-7.554, 4.362, -11.617], [-2.518, 4.361, -10.514], [-6.294, 2.181, -10.515], [-5.036, 0.0, -10.515], [-1.258, 2.183, -10.512], [-3.777, 2.182, -10.51], [-7.553, 4.363, -10.51], [-3.777, 0.728, -10.027], [-5.036, 2.908, -10.027], [-7.552, 2.909, -10.027], [-2.519, 2.907, -10.026], [-6.293, 0.728, -10.027], [-1.26, 0.729, -10.027], [-3.777, 0.728, -8.48], [-5.036, 2.908, -8.479], [-1.259, 0.725, -8.478], [-6.294, 0.725, -8.479], [-7.554, 2.906, -8.479], [-2.519, 2.908, -8.478], [-7.553, 1.452, -7.966], [-2.518, 1.454, -7.968], [-1.259, 3.633, -7.965], [-5.037, 1.454, -7.968], [-6.295, 3.633, -7.966], [-3.777, 3.636, -7.968], [-7.552, 1.45, -6.422], [-1.259, 3.631, -6.422], [-6.294, 3.633, -6.424], [-3.774, 3.633, -6.424], [-5.035, 1.453, -6.425], [-2.516, 1.453, -6.424], [-1.257, 2.178, -5.909], [-2.516, 4.36, -5.909], [-6.294, 2.18, -5.91], [-3.775, 2.179, -5.911], [-5.034, 4.359, -5.914], [-7.554, -0.004, -5.909], [-1.258, 2.182, -4.367], [-7.553, 0.0, -4.367], [-6.295, 2.178, -4.369], [-2.518, 0.0, -4.366], [-3.778, 2.18, -4.369], [-5.036, -0.002, -4.372], [-3.778, 0.726, -3.854], [-5.037, 2.905, -3.855], [-1.259, 0.728, -3.854], [-2.519, 2.906, -3.855], [-6.293, 0.725, -3.854], [-7.552, 2.907, -3.855], [-3.777, 0.727, -2.313], [-5.036, 2.907, -2.313], [-1.259, 0.727, -2.313], [-2.518, 2.907, -2.313], [-6.294, 0.727, -2.313], [-7.553, 2.907, -2.313], [-2.518, 1.454, -1.799], [-3.777, 3.634, -1.799], [0.0, 1.454, -1.799], [-1.259, 3.634, -1.799], [-5.036, 1.454, -1.799], [-6.294, 3.634, -1.799], [-2.518, 1.454, -0.257], [-3.777, 3.634, -0.257], [0.0, 1.454, -0.257], [-1.259, 3.634, -0.257], [-5.036, 1.454, -0.257], [-6.294, 3.634, -0.257], [-1.259, 2.18, 0.257], [-2.518, 4.361, 0.257], [-6.294, 2.18, 0.257], [0.0, 4.361, 0.257], [-3.777, 2.18, 0.257], [-5.036, 4.361, 0.257], [-1.259, 2.18, 1.799], [-2.518, 4.361, 1.799], [-6.294, 2.18, 1.799], [0.0, 4.361, 1.799], [-3.777, 2.18, 1.799], [-5.036, 4.361, 1.799], [0.0, 2.907, 2.313], [-1.259, 0.727, 2.313], [-5.036, 2.907, 2.313], [-6.294, 0.727, 2.313], [-2.518, 2.907, 2.313], [-3.777, 0.727, 2.313], [0.0, 2.905, 3.855], [-1.26, 0.725, 3.854], [-5.036, 2.909, 3.854], [-6.294, 0.727, 3.854], [-2.518, 2.907, 3.854], [-3.778, 0.731, 3.854], [-3.776, 3.637, 4.365], [-5.037, 1.456, 4.369], [-1.259, 3.633, 4.368], [-6.296, 3.635, 4.369], [-2.518, 1.454, 4.368], [-0.001, 1.451, 4.369], [-3.778, 3.636, 5.907], [-6.294, 3.634, 5.911], [-5.037, 1.453, 5.91], [-7.554, 1.453, 5.91], [-2.519, 1.453, 5.91], [-1.26, 3.634, 5.908], [-5.036, 0.0, 6.424], [-1.26, 2.181, 6.422], [-6.296, 2.18, 6.423], [-2.518, -0.0, 6.424], [-0.001, -0.001, 6.423], [-3.778, 2.182, 6.422], [-6.293, 2.181, 7.965], [-0.0, 0.001, 7.966], [-1.26, 2.183, 7.965], [-2.517, 4.362, 7.966], [-5.038, 4.358, 7.967], [-3.776, 2.176, 7.966], [-2.519, 2.907, 8.477], [0.001, 2.907, 8.476], [-1.259, 0.73, 8.477], [-5.034, 2.905, 8.479], [-3.778, 0.723, 8.479], [-6.294, 0.728, 8.479], [-2.516, 2.907, 10.025], [-7.553, 2.907, 10.025], [-1.257, 0.729, 10.025], [-5.035, 2.904, 10.026], [-3.776, 0.724, 10.027], [-6.295, 0.726, 10.026], [-5.035, 1.451, 10.51], [-1.258, 3.636, 10.509], [-3.776, 3.631, 10.513], [0.001, 1.454, 10.516], [-2.518, 1.453, 10.512], [-6.294, 3.633, 10.514], [-5.035, 1.449, 11.617], [-1.258, 3.635, 11.616], [0.0, 1.455, 11.619], [-3.776, 3.633, 11.616], [-2.517, 1.453, 11.615], [-6.294, 3.633, 11.617], [-5.068, 1.529, 14.316], [-1.291, 3.709, 14.316], [-7.581, 1.535, 14.773], [-3.805, 3.716, 14.773], [-2.533, 1.534, 15.391], [-6.31, 3.715, 15.391], [-7.55, 1.469, 17.315], [-3.773, 3.649, 17.315], [-6.279, 3.651, 17.957], [-2.502, 1.47, 17.958], [-1.245, 3.645, 18.679], [-5.022, 1.464, 18.679], [-6.424, 3.45, 20.513], [-2.648, 1.269, 20.513], [-5.167, 1.263, 21.235], [-1.391, 3.444, 21.235]]}}], "notes_on_the_results": {"notes": ["at hole barriers under 0.59 eV the Fermi level is inside r²SCAN's own valence band, whose holes may hold the barrier up"]}, "run_times": ["structure search with the learned potential PET-MAD, 2 runs (168 to 238 atoms): 1,502 to 2,256 s each on 16 vCPUs (AMD EPYC).", "r²SCAN relaxation in our DFT code (168 atoms): 272 s on 16 vCPUs (AMD EPYC).", "r²SCAN single point in our DFT code (168 atoms): 244 s on 16 vCPUs (AMD EPYC)."]}